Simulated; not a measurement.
{"formula": "BaHgS2", "space_group": "Pmc2_1", "property": "relaxed structure and ground state", "method": {"name": "r²SCAN", "program": "dft", "spin_orbit_shift_from": {"band gap": "r²SCAN+SOC", "formation energy": "r²SCAN+SOC"}, "in_general": "The crystal is relaxed with density functional theory in a plane-wave PAW code, using r²SCAN, a meta-GGA functional, with spin. DFT starts from a learned potential's guess (PET-MAD or PET-OMat) where that lies near the starting structure, and from the starting structure too where the guess goes far. A few collinear magnetic orders are tried wherever a moment survives, and the relaxation keeps the starting symmetry unless such an order lowers it. All this is at 0 K, for perfectly ordered crystals, without zero-point energy, spin–orbit coupling, a Hubbard U or long-range dispersion forces."}, "values": {"volume_Å3_per_atom": 28.45, "density_g_per_cm3": 5.87, "formation_energy_eV_per_atom": -1.39, "cohesive_energy_eV_per_atom": 3.49, "band_gap_eV": 1.47, "least_direct_gap_eV": 1.52, "formation_energy_with_spin_orbit_eV_per_atom": -1.399, "band_gap_with_spin_orbit_eV": 1.46, "magnetic_order": "none"}, "structure": {"cell": {"a": 4.249, "b": 14.483, "c": 7.397}, "sites": [["Ba", "2a", 0, 0.1011, 0], ["Ba", "2a", 0, 0.3904, 0.3238], ["Hg", "2b", 0.5, 0.1419, 0.5032], ["Hg", "2b", 0.5, 0.3531, 0.8402], ["S", "2a", 0, 0.2218, 0.6129], ["S", "2b", 0.5, 0.0166, 0.2757], ["S", "2b", 0.5, 0.2629, 0.1043], ["S", "2b", 0.5, 0.4681, 0.6158]], "relaxed_in": "r²SCAN", "starting_structure": "a measured one from the Crystallography Open Database", "before_relaxation": {"space_group": "Pmc2_1", "cell": {"a": 4.217, "b": 14.409, "c": 7.335}, "sites": [["Ba", "2a", 0, 0.102, 0], ["Ba", "2a", 0, 0.391, 0.3233], ["Hg", "2b", 0.5, 0.1409, 0.5019], ["Hg", "2b", 0.5, 0.351, 0.8359], ["S", "2a", 0, 0.222, 0.6129], ["S", "2b", 0.5, 0.0164, 0.2757], ["S", "2b", 0.5, 0.2628, 0.1047], ["S", "2b", 0.5, 0.4682, 0.6138]]}}, "measured": ["Measured at an unlisted temperature: a = 4.217 Å, b = 14.409 Å and c = 7.335 Å (Wu et al., Inorganic Chemistry, 2015; COD 4342638). The relaxed volume is 2.1% larger. In the measured cell, the relaxed fractional coordinates put every atom within 0.04 Å of its measured place."], "notes_on_the_results": {"notes": ["Relaxed BaHgS₂: space group Pmc2_1, 16 atoms in the primitive cell, 28.45 Å³ per atom, 5.87 g/cm³", "Neighbours: Ba1 has 7 S (4 at 3.19, 2 at 3.26 and 1 at 3.35 Å). Ba2 has 7 S (2 at 3.23, 3 at 3.25 and 2 at 3.33 Å). Hg1 has 4 S (1 at 2.47, 2 at 2.55 and 1 at 3.05 Å) [HgS₄, with angles of 84, 98, 113 and 123°; 1 more S at 3.43 Å]. Hg2 has 2 S at 2.35 Å (169° apart) [3 more S at 3.30 to 3.31 Å]. S1 has 2 Hg at 2.55 Å (113° apart) and 2 Ba at 3.25 and 3.35 Å. S2 has 2 Hg at 2.47 and 3.05 Å and 4 Ba at 3.19 Å. S3 and S4 have 1 Hg at 2.35 Å and 4 Ba at 3.23 to 3.33 Å. The shortest Hg–Hg distance is 3.95 Å.", "Formation energy: −1.390 eV per atom, from bcc Ba (space group Im-3m), solid Hg (space group R-3m) and orthorhombic S₈ (space group Fddd).", "Magnetism: no moments survive from a start with parallel spins.", "Band gap (r²SCAN): 1.47 eV, indirect, from a point near k = (0.05, 0, 0) to the zone-boundary point k = (0, 0.5, 0). At their nearest, the two edges' k-points lie 0.23 Å⁻¹ apart. The least direct gap is 1.52 eV, at the zone-boundary point k = (0, 0.5, 0). Here k is in the reciprocal axes of the conventional cell.", "Band gap in r²SCAN, with spin–orbit coupling: 1.46 eV, against 1.47 eV without it. With it the least direct gap is 1.50 eV.", "In r²SCAN the coupling lowers the formation energy by 0.009 eV per atom, to −1.399."]}, "run_times": {"this_calculation": ["r²SCAN single point, 3 runs (16 atoms): from 10 s (12 k-points) to 24 s (84 k-points) on 4 vCPUs (AMD EPYC), summing to 58 s.", "r²SCAN relaxation (16 atoms, 24 k-points, 5 steps): 22 s on 4 vCPUs (AMD EPYC).", "r²SCAN single point with band energies (16 atoms, 24 k-points, bands at 44 k-points): 20 s on 16 vCPUs (AMD EPYC).", "r²SCAN single point with band energies, 2 runs (16 atoms, 24 k-points): 21 s (bands at 8 k-points) and 23 s (bands at 7 k-points) on 4 vCPUs.", "r²SCAN+SOC single point with band energies (16 atoms, 12 k-points, bands at 12 k-points): 21 s on 16 vCPUs (AMD EPYC).", "Together these used 19 vCPU-minutes."]}}